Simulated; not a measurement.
{"material": "TiCr₂ on InAs(001)", "family": "metallic compounds on III–V and II–VI semiconductors", "design": {"semiconductor": "InAs", "face": "(001)", "contact": "TiCr2"}, "name": "TiCr₂ on InAs(001)", "semiconductor": "InAs", "semiconductor_face": "(001)", "contact": "TiCr2", "contact_structure": "relaxed from COD 1525361", "contact_space_group": "P6_3/mmc", "spin": "none, so any magnetic order is left out", "terminating_element": null, "segregated_element": null, "method": "Periodic cells of alternating semiconductor and contact, each with two interfaces and its own orientation of the contact, which takes the strain. The learned potential PET-MAD chose each cell's endings and arrangement. Our DFT code then relaxed all but the semiconductor's middle in r²SCAN (PAW, 480 eV). A barrier joins r²SCAN's Fermi level to the bulk's HSE06 band edges through the electrostatic potential in that middle, with spin–orbit coupling in the valence edge. It and the interface energy are means of the cell's two interfaces. The interface energy is against the bulk semiconductor and the strained contact, whose strain energy is the learned potential's, at the chemical potentials given, which are in the middle of any range that is left free, and against the pure element for any added atoms. That with no reservoir has each cell at the potentials that favour it least, of those that the two crystals allow. A relaxation has settled once its forces are under 0.12 eV/Å and the next step promises under 0.03 eV, or once they are under 0.35 eV/Å and two steps have gained under 0.03 eV.", "check_against_measurements": {"summary": "This method failed its comparison with measurements on such contacts. Against 47 published barriers of cleanly laid contacts on III–V crystals, nearly all pure metals and two on an antimony-covered face, it was 0.30 eV off (root mean square), and 0.19 eV too low on average. The difference between two contacts on one crystal was 0.22 eV off, which is worse than the 0.17 eV of predicting none, though the difference between two semiconductors under one metal did beat that. These compounds, the ordered alloys and interface energies are unchecked. So these values are this method's, and aren't known to be a real contact's.", "properties": {}}, "notes": ["arsenic's chemical potential is against its layers as r²SCAN relaxed them, which lie much further apart than in grey arsenic", "every interface is clean and at 0 K; the search lets the outer 3 to 4 Å of each crystal mix, which for a reactive metal can take up most or all of the contact, as that may be only 11 Å thick", "the search is short and can miss the lowest arrangement, and the barriers have no image lowering or band bending", "the k-mesh is shifted to leave out the zone's centre, so states at a band's very edge aren't sampled; a negative barrier means that the Fermi level lies in the band, and its size is rough", "VASP supplied the band edges' small steps from the k-mesh to the true extrema, and the spin–orbit shift"], "caution": "Some of these results are doubtful; see the notes after them.", "electron_barrier_eV": -0.33, "hole_barrier_eV": 0.58, "hse06_band_gap_eV": 0.25, "interface_energy_J_per_m2": 0.22, "interface_energy_with_no_reservoir_J_per_m2": 0.5, "values_are": "means over the cells", "cells_without_a_result": 0, "barrier_standard_error_eV": 0.1, "barrier_standard_error_is": "from the 0.14 eV by which such a contact's cells usually scatter", "chemical_potentials_against_the_elements_eV": {"In": -0.39, "As": -0.39, "Ti": -0.12, "Cr": -0.06}, "cells": [{"contact_face": "(10-10)", "contact_strains_percent": [5.7, -6.7], "area_angstrom2": 74.6, "formula": "As37Cr50In32Ti33", "electron_barrier_eV": -0.31, "hole_barrier_eV": 0.56, "interface_energy_J_per_m2": 0.08, "rough_electron_barriers_at_the_semiconductors_upper_and_lower_faces_from_the_field_in_its_middle_eV": [-0.37, -0.26], "k_mesh": [4, 4, 1], "largest_force_eV_per_angstrom": 0.104, "relaxation_settled": true, "thickest_mixed_layer_angstrom": 0.8, "contact_atoms": 83, "contact_atoms_over_3.6_angstrom_from_the_semiconductors": 56, "structure_from_the_learned_potential": {"lattice_angstrom": [[-8.638, 0.0, 0.0], [-4.319, -8.638, 0.0], [-0.892, 0.256, 40.748]], "species": ["Cr", "Cr", "Cr", "Cr", "Cr", "Cr", "Cr", "Cr", "Ti", "Ti", "Cr", "Ti", "Ti", "Cr", "Ti", "Cr", "Ti", "Ti", "As", "Ti", "As", "As", "Ti", "As", "In", "In", "In", "In", "As", "As", "As", "As", "In", "In", "In", "In", "As", "As", "As", "As", "In", "In", "In", "In", "As", "As", "As", "As", "In", "In", "In", "In", "As", "As", "As", "As", "In", "In", "In", "In", "As", "As", "As", "As", "In", "In", "In", "In", "As", "As", "As", "As", "In", "In", "In", "In", "As", "As", "As", "As", "In", "In", "In", "In", "As", "As", "As", "As", "As", "Ti", "Cr", "Ti", "Ti", "Ti", "Ti", "Cr", "Ti", "Ti", "Cr", "Ti", "Cr", "Cr", "Cr", "Cr", "Cr", "Cr", "Cr", "Cr", "Cr", "Cr", "Cr", "Cr", "Ti", "Ti", "Ti", "Ti", "Cr", "Cr", "Cr", "Cr", "Ti", "Ti", "Ti", "Ti", "Cr", "Cr", "Cr", "Cr", "Cr", "Cr", "Cr", "Cr", "Cr", "Cr", "Cr", "Cr", "Ti", "Ti", "Ti", "Ti", "Cr", "Cr", "Cr", "Cr", "Ti", "Ti", "Ti", "Ti", "Cr", "Cr", "Cr", "Cr"], "cartesian_positions_angstrom": [[-10.995, -7.143, -16.825], [-4.54, -2.849, -16.759], [-1.291, -0.681, -16.75], [-7.756, -4.975, -16.73], [-8.825, -7.168, -16.09], [-3.412, -0.665, -16.054], [-9.95, -4.935, -16.011], [-2.365, -2.866, -15.933], [-5.956, -0.908, -15.551], [-8.429, -2.54, -15.413], [-12.572, -8.316, -15.409], [-3.898, -5.236, -15.352], [-6.319, -6.909, -15.345], [-6.217, -3.855, -15.358], [-10.651, -6.908, -14.22], [-10.563, -3.833, -13.92], [-1.652, -0.894, -13.912], [-4.278, -2.597, -13.909], [-8.427, -8.321, -13.893], [-8.283, -5.254, -13.875], [-4.485, -7.308, -13.321], [-5.708, -4.856, -13.309], [-7.238, -0.681, -12.949], [-8.67, -2.747, -12.773], [-10.217, -6.083, -11.525], [-2.657, -2.38, -11.434], [-5.77, -2.528, -11.309], [-7.148, -6.3, -11.245], [-10.829, -8.587, -10.327], [-2.208, -0.031, -10.157], [-10.761, -4.287, -9.708], [-6.394, -4.374, -9.602], [-12.946, -8.632, -8.624], [-4.372, -0.026, -8.571], [-8.605, -4.241, -8.196], [-4.237, -4.397, -8.149], [-4.306, -6.628, -6.855], [-8.65, -6.538, -6.911], [-8.635, -2.02, -6.871], [-4.321, -2.106, -6.883], [-6.478, -2.16, -5.344], [-2.16, -2.16, -5.344], [-6.478, -6.478, -5.344], [-10.797, -6.478, -5.344], [-6.478, 0.0, -3.818], [-2.16, 0.0, -3.818], [-6.478, -4.319, -3.818], [-2.16, -4.319, -3.818], [-4.319, -4.319, -2.29], [-8.638, -4.319, -2.29], [-8.638, 0.0, -2.29], [-4.319, 0.0, -2.29], [-4.319, -2.16, -0.764], [-8.638, -2.16, -0.764], [-4.319, -6.478, -0.764], [-8.638, -6.478, -0.764], [-10.797, -6.478, 0.764], [-6.478, -6.478, 0.764], [-6.478, -2.16, 0.764], [-2.16, -2.16, 0.764], [-2.16, -4.319, 2.29], [-6.478, -4.319, 2.29], [-6.478, 0.0, 2.29], [-2.16, 0.0, 2.29], [-4.319, 0.0, 3.818], [0.0, 0.0, 3.818], [-4.319, -4.319, 3.818], [-8.638, -4.319, 3.818], [-8.638, -6.478, 5.344], [-4.319, -6.478, 5.344], [-4.319, -2.16, 5.344], [-8.638, -2.16, 5.344], [-2.165, -2.286, 6.872], [-6.472, -2.147, 6.852], [-10.806, -6.409, 6.86], [-6.471, -6.452, 6.845], [-6.407, -4.292, 8.381], [-2.039, -0.056, 8.353], [-10.935, -8.587, 8.404], [-2.292, -4.359, 8.538], [-8.626, -8.354, 9.57], [-8.614, -4.19, 9.858], [-4.382, -8.134, 10.078], [-4.498, -4.764, 10.286], [-7.546, -6.511, 11.341], [-3.179, -2.631, 11.932], [-10.612, -4.839, 12.127], [-4.72, -0.226, 12.17], [-8.146, -1.614, 12.572], [-1.826, -0.182, 12.576], [-5.715, -5.813, 12.602], [-3.581, -7.004, 12.644], [-5.748, -2.811, 12.708], [-8.145, -4.456, 12.723], [-7.983, -7.145, 14.025], [-3.779, -1.502, 14.032], [-1.449, -2.836, 14.09], [-3.891, -4.466, 14.108], [-10.2, -5.843, 14.192], [-6.179, -0.171, 14.203], [-5.419, -6.87, 14.656], [-6.423, -4.763, 14.711], [-8.698, -0.44, 14.722], [-7.533, -2.548, 14.793], [-2.184, -0.428, 15.403], [-5.393, -2.562, 15.461], [-8.622, -4.741, 15.479], [-11.902, -6.901, 15.489], [-10.81, -4.7, 16.252], [-4.338, -0.397, 16.211], [-3.232, -2.598, 16.207], [-9.718, -6.939, 16.248], [-9.336, -2.332, 16.88], [-7.17, -6.653, 16.848], [-6.906, -0.668, 16.908], [-4.726, -4.988, 16.866], [-7.027, -3.67, 16.917], [-4.886, -7.966, 16.888], [-2.712, -3.658, 18.293], [-9.195, -7.971, 18.276], [-9.04, -4.996, 18.315], [-2.562, -0.671, 18.295], [-11.507, -6.635, 18.317], [-5.021, -2.323, 18.304], [-7.572, -2.601, 19.002], [-5.413, -6.922, 18.984], [-6.496, -4.718, 18.99], [-8.663, -0.394, 18.997], [-7.571, -6.898, 19.718], [-9.738, -2.576, 19.722], [-4.34, -4.738, 19.727], [-6.49, -0.416, 19.718], [-9.732, -6.871, 20.446], [-3.262, -2.556, 20.459], [-10.811, -4.755, 20.461], [-4.324, -0.44, 20.439], [-8.26, -4.483, 21.14], [-1.792, -0.166, 21.132], [-5.8, -2.843, 21.133], [-3.648, -7.145, 21.132], [-5.957, -5.822, 21.161], [-8.115, -1.5, 21.157], [-10.266, -5.781, 22.529], [-3.79, -1.523, 22.553], [-7.963, -7.14, 22.58], [-1.499, -2.828, 22.58], [-6.075, -0.167, 22.514], [-3.949, -4.483, 22.593], [-6.497, -4.778, 23.239], [-8.651, -0.45, 23.189], [-5.44, -6.872, 23.239], [-7.579, -2.555, 23.206]]}, "structure_relaxed_in_r2scan": {"lattice_angstrom": [[-8.638, 0.0, 0.0], [-4.319, -8.638, 0.0], [-0.877, 0.244, 40.74]], "species": ["Cr", "Cr", "Cr", "Cr", "Cr", "Cr", "Cr", "Cr", "Ti", "Ti", "Cr", "Ti", "Ti", "Cr", "Ti", "Cr", "Ti", "Ti", "As", "Ti", "As", "As", "Ti", "As", "In", "In", "In", "In", "As", "As", "As", "As", "In", "In", "In", "In", "As", "As", "As", "As", "In", "In", "In", "In", "As", "As", "As", "As", "In", "In", "In", "In", "As", "As", "As", "As", "In", "In", "In", "In", "As", "As", "As", "As", "In", "In", "In", "In", "As", "As", "As", "As", "In", "In", "In", "In", "As", "As", "As", "As", "In", "In", "In", "In", "As", "As", "As", "As", "As", "Ti", "Cr", "Ti", "Ti", "Ti", "Ti", "Cr", "Ti", "Ti", "Cr", "Ti", "Cr", "Cr", "Cr", "Cr", "Cr", "Cr", "Cr", "Cr", "Cr", "Cr", "Cr", "Cr", "Ti", "Ti", "Ti", "Ti", "Cr", "Cr", "Cr", "Cr", "Ti", "Ti", "Ti", "Ti", "Cr", "Cr", "Cr", "Cr", "Cr", "Cr", "Cr", "Cr", "Cr", "Cr", "Cr", "Cr", "Ti", "Ti", "Ti", "Ti", "Cr", "Cr", "Cr", "Cr", "Ti", "Ti", "Ti", "Ti", "Cr", "Cr", "Cr", "Cr"], "cartesian_positions_angstrom": [[-10.997, -7.134, -16.814], [-4.578, -2.851, -16.733], [-1.3, -0.657, -16.737], [-7.766, -4.958, -16.713], [-8.808, -7.138, -16.048], [-3.431, -0.677, -16.024], [-9.961, -4.933, -16.011], [-2.379, -2.859, -15.95], [-5.976, -0.908, -15.546], [-8.476, -2.512, -15.446], [-12.592, -8.299, -15.404], [-3.911, -5.231, -15.38], [-6.324, -6.868, -15.322], [-6.255, -3.79, -15.286], [-10.649, -6.893, -14.24], [-10.575, -3.852, -13.922], [-1.682, -0.899, -13.929], [-4.291, -2.597, -13.918], [-8.477, -8.357, -13.86], [-8.341, -5.262, -13.889], [-4.468, -7.377, -13.274], [-5.653, -4.897, -13.303], [-7.188, -0.766, -13.042], [-8.645, -2.777, -12.828], [-10.203, -6.058, -11.547], [-2.662, -2.368, -11.452], [-5.788, -2.53, -11.326], [-7.168, -6.324, -11.286], [-10.777, -8.551, -10.29], [-2.188, -0.032, -10.149], [-10.77, -4.268, -9.714], [-6.412, -4.388, -9.624], [-12.916, -8.618, -8.655], [-4.35, -0.026, -8.563], [-8.612, -4.227, -8.214], [-4.254, -4.407, -8.177], [-4.308, -6.629, -6.844], [-8.647, -6.533, -6.899], [-8.63, -2.006, -6.863], [-4.318, -2.113, -6.872], [-6.478, -2.16, -5.344], [-2.16, -2.16, -5.344], [-6.478, -6.478, -5.344], [-10.797, -6.478, -5.344], [-6.478, 0.0, -3.818], [-2.16, 0.0, -3.818], [-6.478, -4.319, -3.818], [-2.16, -4.319, -3.818], [-4.319, -4.319, -2.29], [-8.638, -4.319, -2.29], [-8.638, 0.0, -2.29], [-4.319, 0.0, -2.29], [-4.319, -2.16, -0.764], [-8.638, -2.16, -0.764], [-4.319, -6.478, -0.764], [-8.638, -6.478, -0.764], [-10.797, -6.478, 0.764], [-6.478, -6.478, 0.764], [-6.478, -2.16, 0.764], [-2.16, -2.16, 0.764], [-2.16, -4.319, 2.29], [-6.478, -4.319, 2.29], [-6.478, 0.0, 2.29], [-2.16, 0.0, 2.29], [-4.319, 0.0, 3.818], [0.0, 0.0, 3.818], [-4.319, -4.319, 3.818], [-8.638, -4.319, 3.818], [-8.638, -6.478, 5.344], [-4.319, -6.478, 5.344], [-4.319, -2.16, 5.344], [-8.638, -2.16, 5.344], [-2.163, -2.287, 6.879], [-6.474, -2.16, 6.867], [-10.807, -6.408, 6.877], [-6.471, -6.448, 6.858], [-6.447, -4.295, 8.395], [-2.002, -0.053, 8.335], [-10.912, -8.592, 8.402], [-2.361, -4.349, 8.527], [-8.583, -8.378, 9.576], [-8.684, -4.242, 9.872], [-4.362, -8.176, 10.121], [-4.572, -4.782, 10.344], [-7.51, -6.518, 11.326], [-3.184, -2.537, 11.88], [-10.639, -4.812, 12.116], [-4.745, -0.172, 12.183], [-8.137, -1.651, 12.552], [-1.76, -0.181, 12.638], [-5.735, -5.773, 12.641], [-3.612, -6.944, 12.653], [-5.762, -2.803, 12.754], [-8.094, -4.449, 12.726], [-7.958, -7.177, 14.061], [-3.799, -1.5, 14.037], [-1.447, -2.86, 14.099], [-3.884, -4.44, 14.121], [-10.178, -5.868, 14.142], [-6.203, -0.167, 14.212], [-5.401, -6.87, 14.704], [-6.426, -4.775, 14.727], [-8.68, -0.409, 14.702], [-7.567, -2.586, 14.793], [-2.172, -0.433, 15.42], [-5.386, -2.567, 15.466], [-8.625, -4.764, 15.475], [-11.883, -6.886, 15.489], [-10.796, -4.7, 16.244], [-4.357, -0.398, 16.214], [-3.21, -2.599, 16.214], [-9.71, -6.944, 16.246], [-9.329, -2.331, 16.878], [-7.168, -6.663, 16.865], [-6.906, -0.671, 16.907], [-4.719, -4.985, 16.867], [-7.03, -3.669, 16.918], [-4.878, -7.968, 16.904], [-2.709, -3.656, 18.309], [-9.19, -7.979, 18.301], [-9.037, -5.005, 18.326], [-2.564, -0.677, 18.305], [-11.502, -6.634, 18.328], [-5.021, -2.321, 18.313], [-7.566, -2.612, 18.988], [-5.411, -6.923, 18.982], [-6.488, -4.717, 18.982], [-8.665, -0.395, 18.989], [-7.572, -6.903, 19.727], [-9.735, -2.582, 19.724], [-4.336, -4.735, 19.729], [-6.488, -0.422, 19.722], [-9.728, -6.868, 20.468], [-3.261, -2.552, 20.473], [-10.812, -4.76, 20.47], [-4.319, -0.452, 20.468], [-8.255, -4.485, 21.141], [-1.79, -0.162, 21.134], [-5.8, -2.848, 21.135], [-3.644, -7.156, 21.128], [-5.949, -5.825, 21.153], [-8.114, -1.507, 21.138], [-10.257, -5.788, 22.531], [-3.8, -1.524, 22.571], [-7.97, -7.146, 22.591], [-1.5, -2.833, 22.563], [-6.071, -0.174, 22.527], [-3.946, -4.489, 22.593], [-6.497, -4.781, 23.254], [-8.64, -0.451, 23.189], [-5.448, -6.878, 23.24], [-7.598, -2.556, 23.207]]}}, {"contact_face": "(0001)", "contact_strains_percent": [6.8, 2.7], "area_angstrom2": 111.9, "formula": "As48Cr84In42Ti53", "electron_barrier_eV": -0.34, "hole_barrier_eV": 0.59, "interface_energy_J_per_m2": 0.35, "rough_electron_barriers_at_the_semiconductors_upper_and_lower_faces_from_the_field_in_its_middle_eV": [-0.25, -0.43], "depth_of_the_deepest_atom_whose_bonding_differs_from_the_bulks_angstrom": 4.5, "k_mesh": [4, 2, 1], "largest_force_eV_per_angstrom": 0.103, "relaxation_settled": true, "thickest_mixed_layer_angstrom": 2.1, "contact_atoms": 137, "contact_atoms_over_3.6_angstrom_from_the_semiconductors": 100, "structure_from_the_learned_potential": {"lattice_angstrom": [[-8.638, 0.0, 0.0], [-4.319, -12.957, 0.0], [-5.316, -5.372, 39.336]], "species": ["Cr", "Cr", "Cr", "Cr", "Cr", "Cr", "Cr", "Cr", "Cr", "Cr", "Cr", "Cr", "Cr", "Cr", "Cr", "Ti", "Ti", "Ti", "Ti", "Ti", "Cr", "Cr", "Cr", "Cr", "Ti", "Cr", "Ti", "Ti", "Ti", "Ti", "As", "As", "As", "As", "As", "As", "Ti", "Ti", "In", "In", "In", "In", "In", "In", "As", "As", "As", "As", "As", "As", "In", "In", "In", "In", "In", "In", "As", "As", "As", "As", "As", "As", "In", "In", "In", "In", "In", "In", "As", "As", "As", "As", "As", "As", "In", "In", "In", "In", "In", "In", "As", "As", "As", "As", "As", "As", "In", "In", "In", "In", "In", "In", "As", "As", "As", "As", "As", "As", "In", "In", "In", "In", "In", "In", "As", "As", "As", "As", "As", "As", "In", "In", "In", "In", "In", "In", "Ti", "As", "As", "As", "As", "As", "Ti", "Ti", "Ti", "Ti", "Ti", "As", "Cr", "Cr", "Cr", "Cr", "Ti", "Ti", "Ti", "Ti", "Ti", "Cr", "Cr", "Cr", "Cr", "Cr", "Cr", "Cr", "Cr", "Cr", "Cr", "Cr", "Cr", "Cr", "Cr", "Cr", "Ti", "Ti", "Ti", "Ti", "Ti", "Cr", "Cr", "Cr", "Cr", "Cr", "Ti", "Ti", "Ti", "Ti", "Ti", "Cr", "Cr", "Cr", "Cr", "Cr", "Cr", "Cr", "Cr", "Cr", "Cr", "Cr", "Cr", "Cr", "Cr", "Cr", "Ti", "Ti", "Ti", "Ti", "Ti", "Cr", "Cr", "Cr", "Cr", "Cr", "Ti", "Ti", "Ti", "Ti", "Ti", "Cr", "Cr", "Cr", "Cr", "Cr", "Cr", "Cr", "Cr", "Cr", "Cr", "Cr", "Cr", "Cr", "Cr", "Cr", "Ti", "Ti", "Ti", "Ti", "Ti", "Cr", "Cr", "Cr", "Cr", "Cr", "Ti", "Ti", "Ti", "Ti", "Ti"], "cartesian_positions_angstrom": [[-5.354, -10.968, -13.611], [-7.538, -9.65, -13.567], [-7.495, -12.228, -13.564], [-11.762, -12.272, -13.518], [-11.814, -9.615, -13.508], [-3.128, -1.81, -13.417], [-5.323, -0.568, -13.428], [-9.72, -8.315, -13.434], [-9.624, -3.086, -13.388], [-7.419, -4.452, -13.341], [-3.11, -4.338, -13.356], [-7.43, -1.845, -13.361], [-7.467, -7.039, -13.366], [-3.175, -7.008, -13.298], [-5.287, -5.71, -13.235], [-9.65, -10.935, -12.196], [-9.549, -5.817, -12.078], [-5.468, -8.65, -12.106], [-5.251, -3.068, -11.912], [-0.926, -0.438, -12.059], [-3.877, -10.976, -11.798], [-8.222, -8.499, -11.592], [-3.972, -0.339, -11.517], [-8.22, -3.112, -11.477], [-6.811, -10.991, -11.52], [-3.249, -4.853, -11.263], [-6.792, -5.786, -11.112], [-6.622, -0.433, -11.14], [-11.131, -8.589, -11.137], [-2.364, -2.579, -11.075], [-4.379, -6.791, -10.999], [-9.74, -4.493, -9.959], [-11.022, -10.953, -9.942], [-6.583, -3.502, -9.722], [-6.678, -9.058, -9.742], [-6.678, -12.891, -9.728], [-8.588, -10.806, -9.418], [-4.894, -10.975, -9.378], [-8.566, -1.187, -9.293], [-9.271, -7.508, -9.28], [-4.921, -0.548, -8.623], [-4.08, -4.251, -8.7], [-3.815, -8.396, -8.386], [-8.363, -4.323, -7.678], [-8.618, -6.74, -6.826], [-8.652, -1.926, -6.782], [-4.306, -6.298, -6.921], [-4.313, -2.333, -6.852], [-8.686, -10.925, -6.967], [-4.328, -10.785, -6.94], [-6.478, -10.797, -5.344], [-6.478, -6.478, -5.344], [-10.797, -10.797, -5.344], [-2.16, -6.478, -5.344], [-2.16, -2.16, -5.344], [-6.478, -2.16, -5.344], [-6.478, -8.638, -3.818], [-6.478, -4.319, -3.818], [-10.797, -8.638, -3.818], [-2.16, -4.319, -3.818], [-2.16, 0.0, -3.818], [-6.478, 0.0, -3.818], [0.0, 0.0, -2.29], [-4.319, -8.638, -2.29], [-4.319, 0.0, -2.29], [-8.638, -8.638, -2.29], [-8.638, -4.319, -2.29], [-4.319, -4.319, -2.29], [-4.319, -10.797, -0.764], [-4.319, -6.478, -0.764], [-8.638, -10.797, -0.764], [-8.638, -6.478, -0.764], [-8.638, -2.16, -0.764], [-4.319, -2.16, -0.764], [-6.478, -2.16, 0.764], [-10.797, -10.797, 0.764], [-2.16, -2.16, 0.764], [-6.478, -10.797, 0.764], [-6.478, -6.478, 0.764], [-10.797, -6.478, 0.764], [-6.478, 0.0, 2.29], [-10.797, -8.638, 2.29], [-2.16, 0.0, 2.29], [-6.478, -8.638, 2.29], [-6.478, -4.319, 2.29], [-2.16, -4.319, 2.29], [-4.319, -4.319, 3.818], [-4.319, 0.0, 3.818], [-8.638, -4.319, 3.818], [0.0, 0.0, 3.818], [-4.319, -8.638, 3.818], [-8.638, -8.638, 3.818], [-4.319, -2.16, 5.344], [-8.638, -10.797, 5.344], [-8.638, -2.16, 5.344], [-4.319, -10.797, 5.344], [-4.319, -6.478, 5.344], [-8.638, -6.478, 5.344], [-2.162, -6.528, 6.88], [-2.146, -2.251, 6.897], [-6.469, -6.313, 6.814], [-6.475, -2.111, 7.002], [-10.834, -10.767, 6.851], [-6.455, -10.817, 6.753], [-6.687, -8.603, 8.089], [-11.468, -8.631, 8.29], [-6.162, -12.911, 8.347], [-10.466, -12.815, 8.539], [-6.532, -4.355, 8.571], [-2.191, -4.396, 8.546], [-9.09, -9.067, 9.062], [-8.287, -11.719, 9.933], [-4.364, -4.451, 10.159], [-8.703, -4.692, 10.181], [-12.524, -12.447, 10.116], [-6.19, -8.72, 10.574], [-2.002, -0.876, 10.616], [-8.412, -2.145, 11.06], [-4.183, -1.874, 11.121], [-3.993, -6.969, 11.13], [-8.573, -7.312, 11.133], [-3.782, -10.03, 11.181], [-10.662, -8.465, 12.349], [-6.157, -11.178, 12.391], [-6.265, -6.004, 12.415], [-6.32, -0.826, 12.424], [-1.976, -3.238, 12.454], [-9.205, -11.083, 12.677], [-0.555, -0.644, 12.769], [-4.83, -8.534, 12.86], [-9.218, -5.814, 12.854], [-4.894, -3.384, 12.868], [-7.655, -8.555, 13.266], [-7.738, -3.349, 13.264], [-3.329, -0.714, 13.308], [-3.403, -5.87, 13.342], [-12.006, -11.156, 13.386], [-7.732, -5.944, 14.616], [-5.597, -4.665, 14.623], [-9.905, -7.243, 14.648], [-7.691, -11.11, 14.653], [-7.7, -0.734, 14.663], [-9.904, -4.568, 14.643], [-5.587, -2.011, 14.656], [-3.407, -3.294, 14.652], [-9.874, -12.426, 14.67], [-9.891, -9.784, 14.666], [-3.372, -8.527, 14.682], [-5.574, -9.859, 14.686], [-5.576, -12.363, 14.689], [-5.57, -7.236, 14.67], [-1.249, -2.011, 14.682], [-12.033, -11.11, 16.143], [-7.733, -8.532, 16.097], [-3.403, -5.918, 16.108], [-7.724, -3.329, 16.086], [-3.412, -0.72, 16.114], [-0.533, -0.736, 16.544], [-9.168, -11.105, 16.524], [-4.854, -8.524, 16.547], [-9.177, -5.929, 16.514], [-4.861, -3.326, 16.519], [-6.303, -11.106, 17.002], [-10.62, -8.514, 16.996], [-6.312, -5.929, 16.943], [-1.99, -3.324, 16.956], [-6.305, -0.742, 16.99], [-10.642, -11.104, 18.436], [-6.334, -8.517, 18.408], [-10.647, -5.923, 18.4], [-6.33, -3.334, 18.388], [-2.014, -0.734, 18.413], [-12.772, -12.384, 18.426], [-8.455, -9.795, 18.428], [-4.138, -7.206, 18.407], [-8.458, -4.614, 18.381], [-4.138, -2.014, 18.403], [-4.131, -9.829, 18.43], [-8.453, -7.244, 18.404], [-4.139, -4.646, 18.391], [-8.456, -2.053, 18.399], [-8.454, -12.414, 18.427], [-6.305, -11.104, 19.873], [-10.625, -8.52, 19.868], [-6.307, -5.933, 19.831], [-1.991, -3.331, 19.831], [-6.309, -0.737, 19.856], [-0.543, -0.736, 20.289], [-9.179, -11.103, 20.309], [-4.858, -8.52, 20.296], [-9.178, -5.93, 20.269], [-4.861, -3.333, 20.265], [-12.047, -11.104, 20.752], [-7.726, -8.517, 20.735], [-3.408, -5.931, 20.709], [-7.727, -3.336, 20.684], [-3.409, -0.737, 20.724], [-5.581, -9.833, 22.193], [-9.901, -7.258, 22.172], [-5.577, -4.66, 22.124], [-1.263, -2.037, 22.135], [-9.908, -12.406, 22.183], [-5.587, -12.37, 22.188], [-9.9, -9.794, 22.204], [-5.573, -7.223, 22.16], [-9.896, -4.629, 22.12], [-5.58, -2.009, 22.137], [-7.717, -11.098, 22.192], [-3.381, -8.527, 22.195], [-7.7, -5.94, 22.132], [-3.387, -3.332, 22.123], [-7.709, -0.725, 22.162], [-12.035, -11.093, 23.658], [-7.723, -8.523, 23.628], [-3.397, -5.959, 23.592], [-7.728, -3.337, 23.517], [-3.43, -0.703, 23.604], [-0.557, -0.712, 24.03], [-9.199, -11.121, 24.128], [-4.842, -8.531, 24.082], [-9.173, -5.949, 23.998], [-4.856, -3.339, 23.957], [-6.318, -11.098, 24.491], [-10.62, -8.53, 24.535], [-6.295, -5.947, 24.439], [-2.006, -3.331, 24.381], [-6.316, -0.718, 24.462]]}, "structure_relaxed_in_r2scan": {"lattice_angstrom": [[-8.638, 0.0, 0.0], [-4.319, -12.957, 0.0], [-5.331, -5.389, 39.308]], "species": ["Cr", "Cr", "Cr", "Cr", "Cr", "Cr", "Cr", "Cr", "Cr", "Cr", "Cr", "Cr", "Cr", "Cr", "Cr", "Ti", "Ti", "Ti", "Ti", "Ti", "Cr", "Cr", "Cr", "Cr", "Ti", "Cr", "Ti", "Ti", "Ti", "Ti", "As", "As", "As", "As", "As", "As", "Ti", "Ti", "In", "In", "In", "In", "In", "In", "As", "As", "As", "As", "As", "As", "In", "In", "In", "In", "In", "In", "As", "As", "As", "As", "As", "As", "In", "In", "In", "In", "In", "In", "As", "As", "As", "As", "As", "As", "In", "In", "In", "In", "In", "In", "As", "As", "As", "As", "As", "As", "In", "In", "In", "In", "In", "In", "As", "As", "As", "As", "As", "As", "In", "In", "In", "In", "In", "In", "As", "As", "As", "As", "As", "As", "In", "In", "In", "In", "In", "In", "Ti", "As", "As", "As", "As", "As", "Ti", "Ti", "Ti", "Ti", "Ti", "As", "Cr", "Cr", "Cr", "Cr", "Ti", "Ti", "Ti", "Ti", "Ti", "Cr", "Cr", "Cr", "Cr", "Cr", "Cr", "Cr", "Cr", "Cr", "Cr", "Cr", "Cr", "Cr", "Cr", "Cr", "Ti", "Ti", "Ti", "Ti", "Ti", "Cr", "Cr", "Cr", "Cr", "Cr", "Ti", "Ti", "Ti", "Ti", "Ti", "Cr", "Cr", "Cr", "Cr", "Cr", "Cr", "Cr", "Cr", "Cr", "Cr", "Cr", "Cr", "Cr", "Cr", "Cr", "Ti", "Ti", "Ti", "Ti", "Ti", "Cr", "Cr", "Cr", "Cr", "Cr", "Ti", "Ti", "Ti", "Ti", "Ti", "Cr", "Cr", "Cr", "Cr", "Cr", "Cr", "Cr", "Cr", "Cr", "Cr", "Cr", "Cr", "Cr", "Cr", "Cr", "Ti", "Ti", "Ti", "Ti", "Ti", "Cr", "Cr", "Cr", "Cr", "Cr", "Ti", "Ti", "Ti", "Ti", "Ti"], "cartesian_positions_angstrom": [[-5.338, -10.945, -13.598], [-7.523, -9.624, -13.556], [-7.485, -12.211, -13.577], [-11.753, -12.255, -13.529], [-11.799, -9.604, -13.503], [-3.099, -1.775, -13.44], [-5.314, -0.562, -13.43], [-9.686, -8.298, -13.418], [-9.63, -3.071, -13.414], [-7.423, -4.423, -13.343], [-3.104, -4.309, -13.343], [-7.412, -1.832, -13.387], [-7.447, -7.006, -13.374], [-3.172, -7.001, -13.288], [-5.258, -5.707, -13.237], [-9.646, -10.917, -12.192], [-9.563, -5.795, -12.076], [-5.458, -8.64, -12.114], [-5.236, -3.036, -11.885], [-0.908, -0.435, -12.066], [-3.823, -10.968, -11.805], [-8.248, -8.516, -11.584], [-3.998, -0.348, -11.531], [-8.226, -3.093, -11.505], [-6.799, -10.995, -11.533], [-3.283, -4.852, -11.279], [-6.764, -5.781, -11.16], [-6.654, -0.421, -11.188], [-11.139, -8.579, -11.157], [-2.37, -2.582, -11.114], [-4.37, -6.805, -10.955], [-9.746, -4.468, -9.957], [-11.025, -10.95, -9.897], [-6.616, -3.451, -9.719], [-6.664, -9.073, -9.736], [-6.69, -12.932, -9.759], [-8.584, -10.855, -9.416], [-4.907, -10.979, -9.385], [-8.507, -1.1, -9.249], [-9.287, -7.587, -9.258], [-5.041, -0.634, -8.736], [-4.081, -4.222, -8.727], [-3.79, -8.438, -8.372], [-8.422, -4.359, -7.688], [-8.622, -6.784, -6.818], [-8.653, -1.964, -6.776], [-4.309, -6.304, -6.924], [-4.321, -2.309, -6.863], [-8.68, -10.877, -6.955], [-4.32, -10.854, -6.926], [-6.478, -10.797, -5.344], [-6.478, -6.478, -5.344], [-10.797, -10.797, -5.344], [-2.16, -6.478, -5.344], [-2.16, -2.16, -5.344], [-6.478, -2.16, -5.344], [-6.478, -8.638, -3.818], [-6.478, -4.319, -3.818], [-10.797, -8.638, -3.818], [-2.16, -4.319, -3.818], [-2.16, 0.0, -3.818], [-6.478, 0.0, -3.818], [0.0, 0.0, -2.29], [-4.319, -8.638, -2.29], [-4.319, 0.0, -2.29], [-8.638, -8.638, -2.29], [-8.638, -4.319, -2.29], [-4.319, -4.319, -2.29], [-4.319, -10.797, -0.764], [-4.319, -6.478, -0.764], [-8.638, -10.797, -0.764], [-8.638, -6.478, -0.764], [-8.638, -2.16, -0.764], [-4.319, -2.16, -0.764], [-6.478, -2.16, 0.764], [-10.797, -10.797, 0.764], [-2.16, -2.16, 0.764], [-6.478, -10.797, 0.764], [-6.478, -6.478, 0.764], [-10.797, -6.478, 0.764], [-6.478, 0.0, 2.29], [-10.797, -8.638, 2.29], [-2.16, 0.0, 2.29], [-6.478, -8.638, 2.29], [-6.478, -4.319, 2.29], [-2.16, -4.319, 2.29], [-4.319, -4.319, 3.818], [-4.319, 0.0, 3.818], [-8.638, -4.319, 3.818], [0.0, 0.0, 3.818], [-4.319, -8.638, 3.818], [-8.638, -8.638, 3.818], [-4.319, -2.16, 5.344], [-8.638, -10.797, 5.344], [-8.638, -2.16, 5.344], [-4.319, -10.797, 5.344], [-4.319, -6.478, 5.344], [-8.638, -6.478, 5.344], [-2.165, -6.524, 6.899], [-2.143, -2.265, 6.911], [-6.463, -6.297, 6.825], [-6.481, -2.105, 7.018], [-10.836, -10.784, 6.875], [-6.451, -10.828, 6.78], [-6.654, -8.588, 8.088], [-11.464, -8.634, 8.287], [-6.179, -12.938, 8.334], [-10.444, -12.825, 8.56], [-6.561, -4.347, 8.583], [-2.205, -4.393, 8.547], [-9.07, -9.078, 9.06], [-8.244, -11.671, 10.029], [-4.387, -4.464, 10.168], [-8.723, -4.708, 10.217], [-12.516, -12.446, 10.145], [-6.189, -8.714, 10.598], [-2.006, -0.856, 10.617], [-8.43, -2.138, 11.09], [-4.157, -1.889, 11.157], [-3.966, -6.954, 11.136], [-8.599, -7.367, 11.153], [-3.756, -10.043, 11.19], [-10.652, -8.472, 12.447], [-6.153, -11.171, 12.413], [-6.269, -5.989, 12.489], [-6.305, -0.818, 12.492], [-1.978, -3.257, 12.468], [-9.213, -11.161, 12.71], [-0.507, -0.621, 12.82], [-4.82, -8.526, 12.874], [-9.192, -5.824, 12.876], [-4.885, -3.395, 12.904], [-7.644, -8.54, 13.295], [-7.75, -3.359, 13.298], [-3.334, -0.702, 13.332], [-3.423, -5.884, 13.376], [-12.003, -11.151, 13.417], [-7.737, -5.95, 14.626], [-5.602, -4.662, 14.681], [-9.914, -7.233, 14.674], [-7.663, -11.094, 14.659], [-7.701, -0.739, 14.684], [-9.918, -4.576, 14.659], [-5.59, -2.027, 14.671], [-3.415, -3.286, 14.655], [-9.883, -12.44, 14.713], [-9.885, -9.756, 14.663], [-3.398, -8.525, 14.707], [-5.572, -9.86, 14.723], [-5.577, -12.364, 14.7], [-5.568, -7.223, 14.697], [-1.247, -2.004, 14.685], [-12.033, -11.114, 16.146], [-7.751, -8.536, 16.092], [-3.432, -5.913, 16.126], [-7.751, -3.331, 16.094], [-3.419, -0.715, 16.111], [-0.536, -0.731, 16.566], [-9.17, -11.103, 16.519], [-4.864, -8.527, 16.575], [-9.182, -5.927, 16.53], [-4.867, -3.33, 16.548], [-6.312, -11.105, 17.02], [-10.618, -8.524, 17.002], [-6.323, -5.929, 16.98], [-1.995, -3.321, 16.979], [-6.301, -0.738, 17.007], [-10.634, -11.107, 18.437], [-6.34, -8.522, 18.415], [-10.647, -5.921, 18.403], [-6.331, -3.339, 18.401], [-2.017, -0.736, 18.415], [-12.769, -12.384, 18.432], [-8.459, -9.799, 18.422], [-4.144, -7.212, 18.409], [-8.464, -4.618, 18.392], [-4.14, -2.014, 18.404], [-4.133, -9.831, 18.433], [-8.462, -7.243, 18.404], [-4.144, -4.644, 18.404], [-8.461, -2.049, 18.409], [-8.457, -12.41, 18.433], [-6.305, -11.103, 19.857], [-10.624, -8.526, 19.845], [-6.305, -5.939, 19.819], [-1.985, -3.328, 19.817], [-6.304, -0.736, 19.842], [-0.542, -0.734, 20.284], [-9.18, -11.107, 20.308], [-4.855, -8.526, 20.288], [-9.179, -5.936, 20.261], [-4.862, -3.33, 20.268], [-12.052, -11.099, 20.757], [-7.734, -8.522, 20.734], [-3.415, -5.935, 20.71], [-7.735, -3.336, 20.689], [-3.42, -0.729, 20.733], [-5.582, -9.824, 22.174], [-9.904, -7.263, 22.148], [-5.576, -4.661, 22.11], [-1.265, -2.026, 22.119], [-9.908, -12.4, 22.173], [-5.593, -12.36, 22.165], [-9.897, -9.798, 22.188], [-5.574, -7.228, 22.142], [-9.902, -4.632, 22.105], [-5.581, -2.01, 22.126], [-7.722, -11.092, 22.185], [-3.382, -8.529, 22.174], [-7.708, -5.942, 22.112], [-3.387, -3.332, 22.11], [-7.716, -0.722, 22.15], [-12.041, -11.09, 23.63], [-7.732, -8.527, 23.576], [-3.405, -5.962, 23.551], [-7.751, -3.329, 23.479], [-3.43, -0.695, 23.581], [-0.562, -0.696, 23.999], [-9.203, -11.128, 24.117], [-4.844, -8.524, 24.053], [-9.179, -5.953, 23.966], [-4.856, -3.338, 23.932], [-6.308, -11.097, 24.481], [-10.611, -8.531, 24.524], [-6.289, -5.947, 24.412], [-1.994, -3.331, 24.363], [-6.309, -0.716, 24.452]]}}], "notes_on_the_results": {"notes": ["in cells 1 and 2 the two interfaces together are rich in the semiconductor's anions, as the search could choose among a face's endings and add atoms; a real contact with fewer to draw on could have another barrier", "at electron barriers under 0.11 eV the Fermi level is inside r²SCAN's own conduction band, whose electrons may hold the barrier up", "in 1 of its 2 cells the two crystals have mixed, so the interface isn't abrupt: the barrier there is that of the mixed layer found, and not of the contact's own crystal and face, and the interface energy includes the heat of that reaction, as far as this thin cell and short search let it go", "the search could add or remove atoms at the chemical potentials given, as if from a reservoir, and the interface energy includes what that gained; had the two crystals been their only source, with pure elements left over, the same cells would give 0.50 J/m², or less if those elements reacted in turn"]}, "run_times": ["structure search with the learned potential PET-MAD, 2 runs (152 to 227 atoms): 821 to 1,523 s each on 16 vCPUs (AMD EPYC).", "r²SCAN relaxation in our DFT code (152 atoms): 197 s on 16 vCPUs (AMD EPYC).", "r²SCAN single point in our DFT code (152 atoms): 1,031 s on 60 vCPUs (Intel Xeon).", "r²SCAN relaxation in our DFT code (227 atoms): 301 s on 60 vCPUs (AMD EPYC).", "r²SCAN single point in our DFT code (227 atoms): 318 s on 60 vCPUs (Intel Xeon)."]}